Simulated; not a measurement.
{"formula": "ErCu2Si2", "space_group": "I4/mmm", "property": "surface energy and work function", "of": {"face": "(1 0 3)", "termination": "Cu, with Si at 0.26 Å beneath it as cut"}, "method": {"name": "r²SCAN on a slab", "program": "our DFT code", "known_error": "In our r²SCAN tests, work functions were 0.2 eV too low on average and up to 0.7 (37 faces of 16 crystals), and five elements' mean surface energies within 21% of measurement; compounds' are untested."}, "notes": ["The surface stress is rough: in our test on one face of a metal, it went from 0.8 to 1.9 N/m with the mesh and the thickness.", "The slab is bare and stoichiometric. A learned potential (PET-OMat) chose its cut and starting positions, from which r²SCAN relaxed it. A reconstruction may have been missed, and no other thickness was tried.", "The remaining notes are on the crystal's structure and ground state.", "Er is calculated as trivalent, with its 4f electrons held in the core, so their moment and levels are left out. Its PAW file is pslibrary's, regenerated with an added f projector that was set by agreement with VASP."], "structure": {"cell": {"a": 3.927, "c": 9.907}, "sites": [["Er", "2a", 0, 0, 0], ["Cu", "4d", 0, 0.5, 0.25], ["Si", "4e", 0, 0, 0.3825]], "relaxed_in": "r²SCAN", "starting_structure": "a calculated one from the Materials Project", "slab": {"atoms": 30, "thickness_A": 15.2, "surface_cell": {"a": 3.93, "b": 7.94, "gamma": 104.3}}}, "values": {"surface_energy_J_per_m2": 1.45, "work_function_eV": 4.27, "tensile_surface_stress_averaged_over_directions_N_per_m": 0.6, "outer_atoms_move_out_from_slab_middle_A": {"Cu": -0.31}}, "ground_state": {"method": "r²SCAN", "program": "our DFT code", "energy_above_hull_meV_per_atom": 0, "magnetic_order_without_4f_moments": "none"}, "notes_on_the_results": {"notes": ["The cut breaks 19.8 Er–Cu (3.16 Å), 13.2 Er–Si (3.01 Å), 6.6 Cu–Cu (2.78 Å), 6.6 Cu–Si (2.36 Å) and 3.3 Si–Si (2.33 Å) bonds per nm², for the two new faces together."]}, "run_times": {"this_property": ["The learned potential PET-OMat, first guess at the structure, which DFT may not use (5 atoms): 7 s on 4 vCPUs (AMD EPYC).", "The learned potential PET-OMat, screening and relaxations of candidate slabs, 3 runs (at most 112 atoms): from 32 s (1 face) to 4.0 min (13 faces) on 16 vCPUs, summing to 5.1 min.", "Our DFT code, r²SCAN relaxation in a fixed cell, 5 runs (cell with vacuum): from 26 s (15 atoms, 100 k-points, 5 steps) to 73 s (40 atoms, 40 k-points, 4 steps) on 16 vCPUs, summing to 4.1 min.", "Our DFT code, r²SCAN single point, 6 runs: from 20 s (10 atoms, 1,372 k-points) to 85 s (40 atoms, 84 k-points, cell with vacuum) on 16 vCPUs (AMD EPYC), summing to 4.7 min.", "Our DFT code, r²SCAN single point, 4 runs: from 14 s (5 atoms, 14×14×14 k-mesh) to 58 s (15 atoms, 196 k-points, cell with vacuum) on 4 vCPUs (AMD EPYC), summing to 2.8 min.", "Together these used 3.9 vCPU-hours.", "These runs were for 5 cuts of its faces together."]}}